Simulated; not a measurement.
{"formula": "NaLi6TaO6", "space_group": "R-3m", "property": "relaxed structure and formation energy", "method": {"name": "r²SCAN", "program": "dft", "known_error": "On oxides and halides in our tests, it missed measured formation enthalpies by 0.07 eV per atom and volumes by 1% on average. Its competing phases and elements may have used any of our builds. Put on one zero, their energies agreed within 0.13 meV per atom in nine of ten, but about one magnetic run in fifty ended in another state."}, "notes": ["A learned potential took the relaxation's first steps, and DFT finished it. No distortion of lower symmetry was looked for, except any that an order of spins or orbitals brings, so the crystal may be unstable against one.", "The values with spin–orbit coupling rest on a further run, with no atom moved. All the others leave it out.", "The hull is built from a list of measured and predicted phases of these elements, in the same method. Most of those were relaxed by a learned potential and then loosely by DFT, which in a few left the potential's cell as it was.", "In our tests the cohesive energies of 22 transition metals missed by 0.4 eV per atom on average, and a compound carries its elements' errors in proportion.", "The formation energy is relative to bcc Na, bcc Li, bcc Ta and O₂ molecules.", "Our list of phases has no other structure of this formula, so none was compared.", "In a wide-gap oxide of Ti, V, Nb, Ta, Mo or W, the gap in r²SCAN is typically 0 to 15% below the measured edge of absorption, by our tests."], "structure": {"cell": {"a": 8.136, "c": 7.129}, "sites": [["Na", "3a", 0, 0, 0], ["Li", "18g", 0.3452, 0, 0.5], ["Ta", "3b", 0, 0, 0.5], ["O", "18h", 0.1192, 0.8808, 0.6541]], "relaxed_in": "r²SCAN", "before_relaxation": {"source": "a calculated one, made by putting other elements into a structure from the Materials Project or the Crystallography Open Database and relaxing it with the learned potential PET-OMat", "space_group": "R-3m", "cell": {"a": 8.221, "c": 7.211}, "sites": [["Na", "3a", 0, 0, 0], ["Li", "18g", 0.3449, 0, 0.5], ["Ta", "3b", 0, 0, 0.5], ["O", "18h", 0.1189, 0.8811, 0.6541]]}}, "values": {"formation_energy_eV_per_atom": -2.353, "energy_above_hull_meV_per_atom": 19, "cohesive_energy_eV_per_atom": 4.89, "band_gap_eV": 4.57, "gap_is_direct": true, "least_direct_gap_eV": 4.57, "density_g_per_cm3": 4.16, "volume_Å3_per_atom": 9.73, "magnetic_order": "none", "formation_energy_with_spin_orbit_eV_per_atom": -2.352, "band_gap_with_spin_orbit_eV": 4.57, "least_direct_gap_with_spin_orbit_eV": 4.57, "dimensions_of_bonding": 3, "is_polar": false, "nearest_neighbours_Å": {"Li–O": 1.91, "Ta–O": 2.01, "Na–Li": 2.92}, "neighbours": {"Na": "12 Li at 2.92 Å and 12 O (6 at 2.98 and 6 at 3.02 Å) [distorted NaO₁₂ icosahedron]", "Li": "4 O (2 at 1.91 and 2 at 1.94 Å), 5 Li (2 at 2.38, 1 at 2.52 and 2 at 2.81 Å), 1 Ta at 2.81 Å and 2 Na at 2.92 Å", "Ta": "6 O at 2.01 Å [TaO₆ octahedron]", "O": "4 Li (2 at 1.91 and 2 at 1.94 Å), 1 Ta at 2.01 Å and 2 Na at 2.98 and 3.02 Å"}, "shortest_distances_of_other_pairs_Å": {"Na–Ta": 3.56}, "lowest_mixture_of_other_formulas": [{"formula": "Li8Ta2O9", "space_group": "P-1", "share_of_atoms": 0.452, "formation_energy_eV_per_atom": -2.616, "structure_is_by_analogy": true}, {"formula": "Li2O", "space_group": "Fm-3m", "share_of_atoms": 0.357, "formation_energy_eV_per_atom": -1.982, "structure_is_from": "the Materials Project"}, {"formula": "Na3TaO4", "space_group": "C2/m", "share_of_atoms": 0.191, "formation_energy_eV_per_atom": -2.521, "structure_is_by_analogy": true}], "energy_above_that_mixture_meV_per_atom": 19}, "notes_on_the_results": {"notes": ["Through its 12 O, Na shares faces with 12 Li and 2 Ta, edges with 6 Na, and corners with 12 Li and 6 Ta. Through its 4 O, Li shares faces with 2 Na, edges with 3 Li and 1 Ta, and corners with 2 Na, 6 Li (Li–O–Li 93 to 136°) and 2 Ta. Through its 6 O, Ta shares faces with 2 Na, edges with 6 Li, and corners with 6 Na and 12 Li.", "No moments survive from a start with parallel spins.", "The band gap is direct, at Γ."]}, "run_times": {"relaxation_and_ground_state": ["The learned potential PET-MAD, first guess at the structure, which DFT may not use (14 atoms): 10 s on 4 vCPUs (AMD EPYC).", "r²SCAN single point, 3 runs (14 atoms): from 4 s (54 k-points) to 13 s (7×7×7 k-mesh) on 4 vCPUs (Intel Xeon), summing to 25 s.", "r²SCAN relaxation (14 atoms, 80 k-points, 5 steps): 10 s on 4 vCPUs (Intel Xeon).", "r²SCAN single point with band energies, 2 runs (14 atoms, 80 k-points): 7 s (bands at 3 k-points) and 12 s (bands at 64 k-points) on 4 vCPUs (Intel Xeon).", "r²SCAN+SOC single point with band energies (14 atoms, 54 k-points, bands at 7 k-points): 12 s on 4 vCPUs (Intel Xeon).", "Together these used 5.1 vCPU-minutes."]}}